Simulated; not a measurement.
{"formula": "ZnAlSbTe", "space_group": "R3m", "property": "Seebeck coefficient against doping and temperature", "of": {"carriers": "electrons"}, "method": {"name": "Boltzmann equation at a constant relaxation time, on r²SCAN's bands with spin–orbit coupling and without rVV10", "program": "The DFT code and BoltzTraP2 26.3.1"}, "notes": ["BoltzTraP2 interpolated the bands from 260 k-points that symmetry leaves distinct, and misses further points near the edges by about 1 meV.", "Each mass is that of one parabolic band with as many electrons and the same conductivity or Seebeck coefficient.", "The values without an axis are for grains of all orientations side by side.", "While one sign of carrier conducts, the coefficient depends on how the relaxation time changes with energy, and not on its length. The second set of values has scattering in proportion to the density of states, which in doped crystals missed measurements by more, nearly always falling short, and sometimes had the wrong sign.", "Doping only moves the Fermi level in the static crystal's bands, which is crude at 10²¹ per cm³. Phonon drag and polarons are left out, and whether the crystal can be so doped or so heated isn't calculated.", "The remaining notes are on the crystal's structure and ground state.", "The gap in r²SCAN+rVV10 is typically 20 to 30% too narrow, by our tests.", "With spin–orbit coupling a gap in r²SCAN+rVV10 is usually too narrow, so it needn't be nearer the real one than the gap without."], "caution": "Some of these results are doubtful; see the notes after them.", "values": {"net_doping_per_cm3": [1e+18, 1e+19, 1e+20, 1e+21], "seebeck_coefficient_microvolt_per_K": {"300 K": [-260, -111, -119, -57], "600 K": [-452, -287, -206, -107], "900 K": [-623, -434, -281, -147]}, "seebeck_coefficient_with_scattering_by_density_of_states_microvolt_per_K": {"300 K": [-202, -52, 55, -27], "600 K": [-308, -127, 4, -40], "900 K": [-407, -215, -57, -43]}, "seebeck_coefficient_by_axis_microvolt_per_K": {"a": {"300 K": [-264, -114, -114, -56], "600 K": [-451, -285, -200, -106], "900 K": [-618, -429, -276, -146]}, "c": {"300 K": [-252, -102, -133, -60], "600 K": [-452, -293, -222, -111], "900 K": [-635, -447, -294, -150]}}, "conductivity_over_relaxation_time_1e18_per_ohm_m_s": {"300 K": [0.17, 1.5, 9.8, 75], "600 K": [0.13, 1.2, 9.1, 74], "900 K": [0.095, 0.93, 8.4, 73]}, "conductivity_over_relaxation_time_by_axis_1e18_per_ohm_m_s": {"a": {"300 K": [0.18, 1.7, 11, 77], "600 K": [0.14, 1.3, 9.9, 77], "900 K": [0.1, 1.0, 9.0, 76]}, "c": {"300 K": [0.14, 1.2, 7.5, 69], "600 K": [0.1, 0.93, 7.4, 69], "900 K": [0.08, 0.79, 7.2, 68]}}, "undoped_seebeck_coefficient_microvolt_per_K": {"900 K": -291}, "undoped_seebeck_coefficient_with_scattering_by_density_of_states_microvolt_per_K": {"900 K": -597}, "undoped_seebeck_coefficient_by_axis_microvolt_per_K": {"a": {"900 K": -266}, "c": {"900 K": -360}}, "undoped_conductivity_over_relaxation_time_1e18_per_ohm_m_s": {"900 K": 0.00057}, "undoped_conductivity_over_relaxation_time_by_axis_1e18_per_ohm_m_s": {"a": {"900 K": 0.00063}, "c": {"900 K": 0.00046}}, "undoped_carriers_of_each_sign_per_cm3": {"900 K": 3800000000000000.0}, "fermi_level_above_the_conduction_band_bottom_eV": {"300 K": [-0.01, 0.09, 0.23, 0.41], "600 K": [-0.1, 0.03, 0.19, 0.4], "900 K": [-0.25, -0.07, 0.12, 0.37]}, "conductivity_mass_in_electron_masses": {"300 K": [0.17, 0.19, 0.29, 0.38], "600 K": [0.22, 0.24, 0.31, 0.38], "900 K": [0.3, 0.3, 0.33, 0.38]}, "seebeck_mass_in_electron_masses": {"300 K": [0.16, 0.19, 0.96, 1.9], "600 K": [0.36, 0.46, 1.1, 2.0], "900 K": [0.91, 0.97, 1.4, 2.0]}, "highest_power_factor_over_relaxation_time_1e10_W_per_m_K2_s": {"300 K": 24, "600 K": 86, "900 K": 160}, "doping_at_that_power_factor_per_cm3": {"300 K": 1e+21, "600 K": 1e+21, "900 K": 1e+21}, "seebeck_coefficient_at_that_power_factor_microvolt_per_K": {"300 K": -57, "600 K": -107, "900 K": -147}, "with_a_coefficient_of_at_least_100_microvolt_per_K": {"highest_power_factor_over_relaxation_time_1e10_W_per_m_K2_s": {"300 K": 20}, "doping_at_that_power_factor_per_cm3": {"300 K": 2e+20}, "seebeck_coefficient_at_that_power_factor_microvolt_per_K": {"300 K": -101}}, "gap_of_these_bands_eV": 1.44}, "structure": {"cell": {"a": 4.33, "c": 21.197}, "sites": [["Zn", "3a", 0, 0, 0], ["Al", "3a", 0, 0, 0.4969], ["Sb", "3a", 0, 0, 0.1229], ["Te", "3a", 0, 0, 0.6225]], "relaxed_in": "r²SCAN+rVV10", "starting_structure": "a calculated one from the Alexandria database"}, "ground_state": {"method": "r²SCAN+rVV10", "program": "dft", "energy_above_hull_meV_per_atom": 9, "magnetic_order": "none"}, "notes_on_the_results": {"notes": ["The bands have a gap of 1.44 eV, against a gap of 1.66 eV without spin–orbit coupling.", "Within 0.3 eV of their bottom, the conduction bands have minima at Γ (one valley), at the zone-boundary point k = (0, 0.5, 1) (3 valleys, 0.21 eV higher) and at the zone-boundary point k = (0, 0.5, 1) (3 valleys, 0.29 eV higher). Here k is in the reciprocal axes of the conventional cell. Valleys with a barrier of under 15 meV between them count as one.", "The undoped values hang on the gap, and the coefficient above all on the assumption that electrons and holes have the same relaxation time. At 900 K they hold only for a perfect crystal, since a real one's defects can outnumber so few carriers. At 300 and 600 K the gap is too wide for the sums to give them.", "The highest power factor is sought among the dopings of 10¹⁷ to 10²¹ per cm³ that give the coefficient the carriers' own sign, and leave the Fermi level within 0.5 eV of the gap. At 300, 600 and 900 K it is still rising at one of those limits. At 300 K its coefficient is under 100 μV/K in size, so the carriers' own conduction of heat would leave a poor thermoelectric."], "on_the_method": {"known_error": "In our only tests with gaps over 1 eV in r²SCAN, on three oxides and TiCoSb, whose gaps reach 2.2 eV, it fell short of all 14 measured coefficients, typically by a third."}}, "run_times": {"this_property": ["r²SCAN single point, 2 runs (4 atoms): 4 s (108 k-points) and 7 s (392 k-points) on 4 vCPUs (Intel Xeon 6975P-C).", "r²SCAN single point with band energies, 2 runs (4 atoms, 108 k-points): 7 s (bands at 68 k-points) and 7 s (bands at 9 k-points) on 4 vCPUs.", "r²SCAN+SOC single point with band energies, 2 runs (4 atoms, 108 k-points): 12 s (bands at 11 k-points) and 21 s (bands at 48 k-points) on 4 vCPUs (AMD EPYC).", "r²SCAN+SOC single point with band energies, 2 runs (4 atoms, 108 k-points): 11 s (bands at 85 k-points) and 17 s (bands at 152 k-points) on 16 vCPUs (AMD EPYC).", "BoltzTraP2, band interpolation and Boltzmann transport (4 atoms, 14 bands, 260 irreducible k-points): 28 s on 4 vCPUs (AMD EPYC).", "BoltzTraP2, band interpolation and search for valleys (4 atoms, 14 bands, 260 irreducible k-points): 24 s on 4 vCPUs (AMD EPYC).", "Together these used 15 vCPU-minutes."]}}